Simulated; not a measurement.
{"step": "RuH2(PF3)2* → RuH2(PF3)* + PF3*", "face": "Ru(0001)", "about": "Part of a network of reactions for the thermal atomic layer deposition of Ru on itself. The slab was cut from the crystal at rev-vdW-DF2's lattice (a = 2.711, c = 4.276 Å), and is 6.4 Å thick, with its lowest 50% of atoms held. In rev-vdW-DF2's tests of this slab with Cl, CO and an adatom, a finer k-mesh than the energies' moved an energy of adsorption by up to 0.01 eV (0.5%), a wider cell (where the site was the same) by 0.01 eV (0.6%), and more held layers by 0.07 eV (3.3%), where the percentages are of those energies' mean size.", "method": "Plane-wave PAW DFT in our DFT code. rev-vdW-DF2 made the structures and vibrations, from starts that learned potentials proposed, and r²SCAN+rVV10, optB88-vdW and RPBE are single points on those structures. optB88-vdW is close kin to rev-vdW-DF2, so their agreement shows little, and RPBE has no dispersion, so it binds large fragments too weakly. A star marks what is adsorbed. Each fragment is alone in its cell on a clean face, where a film that grows is crowded and rough. Energies are electronic, with no zero-point energy unless they say so. The slab is Ru64, with its lowest 32 atoms held, in a cell of 1.02 nm² by 25 Å, with a dipole correction. Its k-mesh is 2×2 shifted for structures and 3×3 shifted for energies, which are extrapolated from a Gaussian smearing of 0.2 eV. Each energy had a search for lower electronic states. rev-vdW-DF2's also tested for a magnet, and the other methods have spin only where it found one. Wavenumbers are with the slab held still, so by the reduced mass the stretch of a bond to one of its atoms is too low, by up to about half where that atom is much the lighter. Reactants and products are each at their lowest found, and apart, from runs that aren't among those timed here. Atoms count as bonded within 1.22 times the sum of their covalent radii plus 0.1 Å, and hollows of different stacking aren't told apart.", "search": "The learned potential PET-MAD began 18 scans and 40 guesses with the bonds half made, and refined the lowest, which it also tried at 24 other places. Another learned potential climbed from 32 copies of the lowest tops. DFT tried 3 of the lowest paths, and a lower one may exist. Moves between sites and conformers are taken to be faster than the step. One calculator jumped between all these structures, which is the likely cause of any warning on its trajectory's energy.", "known_errors": ["Against 15 barriers of small molecules on Ru, Rh, Ir and NiAl, derived from measurements (three are those of functionals that match molecular beams, one of them RPBE), the mean absolute error was 0.41 eV (46% of the mean size) in rev-vdW-DF2, 0.50 (55%) in r²SCAN+rVV10, 0.35 (39%) in optB88-vdW and 0.16 (18%) in RPBE. On average rev-vdW-DF2 put the 7 from the gas 0.56 eV (77%) too low, the 5 splittings on the surface 0.29 eV (31%) too low and the 3 recombinations 0.28 eV (22%) too high. In rev-vdW-DF2, 29 differences between them of over 0.2 eV (0.87 on average) were 58% off, and 86% had the right sign. So rev-vdW-DF2 missed our pass mark (0.2 eV and 25%, with differences under 50% off and 85% right in sign). RPBE met it. Trends between faces are barely tested. No measured case had a halogen, a precursor or a large ligand, or was on Mo or a silicide.", "In all 26 whole reactions that were checked against tabulated enthalpies (of metal halides, carbonyls and RuO₄), all four methods put the way from the gaseous precursor to the film too far uphill, by a mean 1.6 to 1.9 eV a molecule (47% to 57% of the mean size). Their spread doesn't show this error, and how it's shared among the steps is unknown.", "A random 162 steps were searched again on PET-MAD alone, about three times as hard and from another seed. In rev-vdW-DF2 its top was over 0.1 eV lower (about 14% of a typical barrier) in 24, and that much higher in 11. Only 10 of the lower ones were converged saddles that lead to the products, and those were at most 0.5 eV lower.", "As a test of the program alone, VASP made r²SCAN+rVV10 single points on the same structures for 1099 steps of smaller fragments without spin. Its barriers differed from our DFT code's by a mean 0.004 eV (0.6% of their mean size), and by at most 0.03."], "outcome": "The top is a saddle that was converged on DFT's forces, with a negative curvature along its mode. DFT relaxations from its two sides gave the structures before and after it. Those could stop at 0.05 eV/Å, so either may be a shelf and no true minimum.", "top_above_the_reactants_eV": {"rev-vdW-DF2": 0.45, "r²SCAN+rVV10": 0.45, "optB88-vdW": 0.45, "RPBE": 0.38, "range": "0.07 eV, 16% of their mean size (0.00 eV without RPBE)"}, "reaction_energy_eV": {"rev-vdW-DF2": -0.01, "r²SCAN+rVV10": 0.05, "optB88-vdW": 0.05, "RPBE": -0.19, "range": "0.24 eV, of values near zero (0.06 eV without RPBE)", "signs": "differ, but only by RPBE's"}, "rates": {"about": "By transition-state theory, at kT/h over the highest in free energy of the top and the two sides, with no tunnelling, diffusion or count of equivalent paths. Where two fragments meet, a constant is per site, and is to be multiplied by both coverages. The adsorbate's atoms vibrate harmonically on a rigid slab, with imaginary modes and those under 50 cm⁻¹ raised to that, which understates the entropy of what is loosely bound.", "°C": [200, 300, 400], "forward": {"rev-vdW-DF2_zero_point_change_to_the_top_eV": -0.03, "rev-vdW-DF2_prefactor_over_the_top_at_300_°C_per_s": "5.6e+12", "log10_rate_constant_per_s": {"rev-vdW-DF2": [8.3, 9.1, 9.7], "r²SCAN+rVV10": [8.3, 9.1, 9.7], "optB88-vdW": [8.3, 9.1, 9.7], "RPBE": [9.0, 9.7, 10.2], "range": [0.7, 0.6, 0.5], "range_without_RPBE": [0.0, 0.0, 0.0]}}, "backward": {"rev-vdW-DF2_zero_point_change_to_the_top_eV": 0.03, "rev-vdW-DF2_prefactor_over_the_top_at_300_°C_per_s": "2.1e+12", "log10_rate_constant_per_s": {"rev-vdW-DF2": [7.1, 8.1, 8.7], "r²SCAN+rVV10": [7.7, 8.5, 9.1], "optB88-vdW": [7.7, 8.5, 9.1], "RPBE": [5.9, 7.1, 7.8], "range": [1.8, 1.4, 1.3], "range_without_RPBE": [0.6, 0.4, 0.4]}}}, "in_rev-vdW-DF2": {"apart": {"RuH2(PF3)2*": "Ru to 3 Ru; P to 1 Ru; H to 1 Ru (×2)", "RuH2(PF3)*": "Ru to 3 Ru; H to 1 Ru (×2)", "PF3*": "P to 1 Ru"}, "along_the_path": {"before": {"eV_against_the_top_on_the_structures_mesh": -0.05, "parting_Ru1–P3_Å": 2.8, "bonded": "Ru to 3 Ru; P to 1 Ru; H to 1 Ru"}, "top": {"eV_against_the_top_on_the_structures_mesh": 0.0, "parting_Ru1–P3_Å": 3.3, "bonded": "Ru to 3 Ru; P to 1 Ru; H to 1 Ru"}, "after": {"eV_against_the_top_on_the_structures_mesh": -0.19, "parting_Ru1–P3_Å": 3.94, "bonded": "Ru to 3 Ru; P to 1 Ru; H to 1 Ru (×2)"}}, "at_the_top": {"bonds_to_the_slab_Å": {"Ru1–Ru(s)": [2.55, 2.65, 2.69], "P3–Ru(s)": [2.19], "H10–Ru(s)": [1.74]}, "own_bonds_Å": {"F2–P3": 1.62, "P3–F4": 1.58, "P3–F5": 1.59, "Ru1–P7": 2.14, "F6–P7": 1.58, "P7–F8": 1.58, "P7–F9": 1.59, "Ru1–H10": 1.92, "Ru1–H11": 1.62}, "bader_charge_e": -0.36, "bader_charges_e": {"Ru1": 0.19, "F2": -0.8, "P3": 2.26, "F4": -0.8, "F5": -0.8, "F6": -0.8, "P7": 2.38, "F8": -0.79, "F9": -0.81}, "work_function_eV": {"clean": 5.3, "with_it": 5.47}, "d_band_centre_of_the_bonded_atoms_when_clean_eV": -1.46, "largest_move_of_a_slab_atom_Å": 0.18, "wavenumbers_cm-1": "26i 24 30 41 48 51 66 84 148 178 187 190 202 209 266 297 342 343 346 355 395 485 503 602 697 775 792 798 808 822 905 1418 1928", "structure_Å": "Ru1 0.00 0.00 2.12; F2 -2.18 -0.58 3.38; P3 -2.86 -1.62 2.34; F4 -2.38 -2.93 3.09; F5 -4.31 -1.54 2.99; F6 2.64 1.47 3.39; P7 1.80 0.13 3.27; F8 1.70 -0.17 4.82; F9 3.02 -0.84 2.97; H10 -1.14 1.48 1.68; H11 0.38 -1.55 2.39; Ru(s) 1.47 0.92 0.07; Ru(s) -1.18 1.03 -0.01; Ru(s) 0.23 -1.41 0.02; Ru(s) -2.55 -1.39 0.18"}}, "doubts": ["Some of these results are doubtful; see the notes after them."], "notes_on_the_results": {"doubts": ["RuH2(PF3)2* has a ligand that touches its Ru only by another atom than the usual P, which is 3.42 Å away."]}, "run_times": ["a search for a fragment's poses with the learned potential PET-MAD (75 atoms): 726 s on 16 vCPUs (AMD EPYC).", "a search for a step's saddles with the learned potential PET-MAD (75 atoms): 1,278 s on 16 vCPUs (AMD EPYC).", "rev-vdW-DF2 search for a saddle and its ends in our DFT code, with the learned potential PET-MAD choosing the steps, 2 runs (75 atoms): 1,007 to 1,288 s each on 16 vCPUs (AMD EPYC).", "rev-vdW-DF2 relaxation of a slab in our DFT code (64 atoms): 29 s on 16 vCPUs (AMD EPYC).", "rev-vdW-DF2 single point on a slab in our DFT code, with a search for lower electronic states, 3 runs (64 to 75 atoms): 18 to 424 s each on 16 vCPUs (AMD EPYC).", "r²SCAN+rVV10 single point on a slab in our DFT code, with a search for lower electronic states, 2 runs (64 to 75 atoms): 115 to 290 s each on 16 vCPUs (AMD EPYC).", "optB88-vdW single point on a slab in our DFT code, with a search for lower electronic states, 2 runs (64 to 75 atoms): 35 to 122 s each on 16 vCPUs (AMD EPYC).", "RPBE single point on a slab in our DFT code, with a search for lower electronic states, 2 runs (64 to 75 atoms): 31 to 66 s each on 16 vCPUs (AMD EPYC).", "searches for saddles and their ends with a learned potential, and not DFT (75 atoms): 23 s on one shared H100.", "rev-vdW-DF2 force constants of an adsorbate by finite differences in our DFT code, 2 runs (75 atoms): 587 to 1,025 s each on 16 vCPUs (AMD EPYC)."]}